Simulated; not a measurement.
{"formula": "K2NaBiO4", "space_group": "I-4", "property": "effective masses", "method": {"name": "r²SCAN without spin–orbit coupling or phonons, as the bare bands' conductivity masses, averaged over each edge's carriers at 300 K", "program": "The DFT code and BoltzTraP2 26.3.1", "known_error": "We have no test on bands as narrow as its holes', whose masses depend strongly on the functional, and whose real carriers often hop as small polarons, while in our tests the electrons' masses of 12 semiconductors were 8% off HSE06's."}, "notes": ["A carrier's mass is the harmonic mean over directions.", "The distance to the next band is the least at one k-point, among the states within 0.1 eV of the edge.", "A density-of-states mass gives the effective density of states at 300 K, and can lie under the conductivity mass where a band isn't parabolic.", "Spin–orbit coupling on its heavy atoms can change the masses markedly.", "The remaining notes are on the crystal's structure and ground state.", "The gap in r²SCAN is typically 20 to 30% too narrow, by our tests."], "values": {"electron_mass_mₑ": 0.66, "electron_masses_by_direction_mₑ": {"in the ab plane": 0.68, "along c": 0.63}, "electron_density_of_states_mass_mₑ": 0.64, "effective_density_of_conduction_states_at_300_K_per_cm3": 1.3e+19, "conduction_bottom_at": "Γ", "distance_to_the_next_conduction_band_eV": 4.29, "hole_mass_mₑ": 7.7, "hole_masses_by_direction_mₑ": {"in the ab plane": 9.0, "along c": 6.0}, "hole_density_of_states_mass_mₑ": 6.6, "effective_density_of_valence_states_at_300_K_per_cm3": 4.2e+20, "valence_top_at": "Γ", "distance_to_the_next_valence_band_eV": 0.03}, "structure": {"cell": {"a": 6.249, "c": 7.744}, "sites": [["K", "2a", 0, 0, 0], ["K", "2c", 0, 0.5, 0.25], ["Na", "2b", 0, 0, 0.5], ["Bi", "2d", 0, 0.5, 0.75], ["O", "8g", 0.1702, 0.287, 0.6134]], "relaxed_in": "r²SCAN", "starting_structure": "a calculated one from the Alexandria database"}, "ground_state": {"method": "r²SCAN", "program": "dft", "energy_above_hull_meV_per_atom": 71, "magnetic_order": "none"}, "notes_on_the_results": {"notes": ["The remaining notes are on the crystal's structure and ground state.", "The crystal lies 71 meV per atom above another structure of this formula, one from our own calculations in space group P2/c."]}, "run_times": {"this_property": ["r²SCAN single point with band energies, 2 runs (8 atoms, 4×4×4 k-mesh): 11 s (bands at 71 k-points) and 12 s (bands at 52 k-points) on 4 vCPUs (Intel Xeon).", "r²SCAN single point with band energies, 3 runs (8 atoms, 4×4×4 k-mesh): from 6 s (bands at 320 k-points) to 27 s (bands at 200 k-points) on 16 vCPUs, summing to 53 s.", "BoltzTraP2, band interpolation and Boltzmann transport (8 atoms, 8 bands, 299 irreducible k-points): 5 s on 4 vCPUs (AMD EPYC).", "Together these used 16 vCPU-minutes."]}}